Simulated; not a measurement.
{"formula": "Pr3AlC", "space_group": "Pm-3m", "property": "Bader charges", "method": {"name": "r²SCAN, with Bader's analysis of the density", "program": "our DFT code", "known_error": "In our tests on ten compounds of lanthanides with 4f in the core, our DFT code's charge on the lanthanide was 0.03 to 0.08 e higher than VASP's, and no other element's differed by more."}, "notes": ["A Bader charge is not an oxidation state: in a salt it's usually smaller, and in an alloy it also counts how the atoms share the space.", "Our own script averages the atoms' charges, and gives any maximum of the density on a bond between two like atoms of a non-metal or metalloid to those atoms.", "Electrons between the atoms, as in an electride, count as an atom's unless the density has a maximum there.", "The remaining notes are on the crystal's structure and ground state.", "Pr is calculated as trivalent, with its 4f electrons held in the core, so their moment and levels are left out. Its PAW file is pslibrary's, regenerated with an added f projector that was set by agreement with VASP."], "structure": {"cell": {"a": 5.154}, "sites": [["Pr", "3c", 0, 0.5, 0.5], ["Al", "1a", 0, 0, 0], ["C", "1b", 0.5, 0.5, 0.5]], "relaxed_in": "r²SCAN", "starting_structure": "a calculated one from the Materials Project"}, "values": {"mean_charges_e": {"Pr": 1.31, "Al": -1.93, "C": -2.01}, "mean_basin_volumes_Å3": {"Pr": 24.5, "Al": 45.3, "C": 18.1}}, "ground_state": {"method": "r²SCAN", "program": "our DFT code", "energy_above_hull_meV_per_atom": 36, "magnetic_order_without_4f_moments": "none"}, "run_times": {"this_property": ["Our DFT code, r²SCAN single point with Bader charges (5 atoms, 686 k-points): 12 s on 4 vCPUs (AMD EPYC)."]}}